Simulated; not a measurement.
{"formula": "CuPdO3", "space_group": "P-1", "property": "effective masses", "method": {"name": "r²SCAN without spin–orbit coupling or phonons, as the bare bands' conductivity masses, averaged over each edge's carriers at 300 K", "program": "The DFT code and BoltzTraP2 26.3.1"}, "notes": ["A carrier's mass is the harmonic mean over directions.", "The distance to the next band is the least at one k-point, among the states within 0.1 eV of the edge.", "The moments are held in their order, which a real crystal may have lost at 300 K. Another order, even of nearly the same energy, can halve or double a heavy mass.", "Coordinates of k are in the reciprocal axes of the conventional cell.", "The remaining notes are on the crystal's structure and ground state.", "r²SCAN binds monovalent Cu in oxides too weakly against divalent Cu and the metal, by about 0.1 eV for each Cu atom in our test against measurement. So it makes Cu₂O unstable against CuO and Cu, though the real one is stable.", "r²SCAN can choose the wrong magnetic order, or give one to a crystal that really has none."], "caution": "Some of these results are doubtful; see the notes after them.", "structure": {"cell": {"a": 4.956, "b": 5.094, "c": 5.248, "alpha": 64.69, "beta": 89.13, "gamma": 63.74}, "sites": [["Cu", "2i", 0.1411, 0.2271, 0.4339], ["Pd", "2i", 0.3383, 0.8149, 0.0244], ["O", "2i", 0.0515, 0.0027, 0.2561], ["O", "2i", 0.2693, 0.2774, 0.762], ["O", "2i", 0.4286, 0.342, 0.2398]], "relaxed_in": "r²SCAN", "starting_structure": "a calculated one from the Open Quantum Materials Database"}, "values": {"electron_mass_mₑ": 3.2, "electron_masses_by_direction_mₑ": {"at 22° from a": 2.1, "at 21° from c": 2.9, "at 3° from the normal to the ac plane": 10}, "electron_density_of_states_mass_mₑ": 7.2, "effective_density_of_conduction_states_at_300_K_per_cm3": 4.8e+20, "conduction_bottom_at": "near k = (−0.02, 0.27, 0.06)", "distance_to_the_next_conduction_band_of_its_spin_eV": 0.53, "hole_mass_mₑ": 2.5, "hole_masses_by_direction_mₑ": {"at 11° from the normal to the ac plane": 1.3, "at 22° from a": 4.0, "at 19° from c": 5.7}, "hole_density_of_states_mass_mₑ": 5.1, "effective_density_of_valence_states_at_300_K_per_cm3": 2.9e+20, "valence_top_at": "near k = (0.23, 0.35, −0.14)", "distance_to_the_next_valence_band_of_its_spin_eV": 0.2}, "ground_state": {"method": "r²SCAN", "program": "dft", "energy_above_hull_meV_per_atom": 28, "magnetic_order": "antiferromagnetic", "kind_of_order_is_decided_in_this_method": false}, "notes_on_the_results": {"notes": ["HSE06 puts the conduction bottom at zone-boundary point k = (0, 0.5, 0), so the electrons' masses may differ from these.", "The gap of these bands, 0.60 eV, is well under HSE06's, 2.38, but HSE06 can overstate the gaps of such compounds, so either may be the nearer.", "The remaining notes are on the crystal's structure and ground state.", "The crystal's relaxation began in space group R-3 with 10 atoms in the primitive cell, and didn't keep that symmetry.", "Another structure of this formula, one from Alexandria in space group Cmmm, lies 28 meV per atom below the crystal.", "The magnetic order is undecided, since the states that were compared may fill their orbitals differently.", "Against the structure on which the magnetic orders were first compared, the lowest one's relaxation strains the crystal by up to 9.4% and shifts atoms by up to 0.13 Å.", "Without a U, the gap in r²SCAN of a compound with moments on an open d shell can be several times too narrow."], "on_the_method": {"known_error": "We have no test on magnets or on bands as narrow as its electrons', whose masses depend strongly on the functional, and whose real carriers often hop as small polarons."}}, "run_times": {"this_property": ["r²SCAN single point with band energies, 6 runs (10 atoms, 392 k-points, spin-polarised): from 23 s (bands at 2 k-points) to 97 s (bands at 320 k-points) on 16 vCPUs (Intel Xeon), summing to 4.5 min.", "BoltzTraP2, band interpolation and Boltzmann transport (10 atoms, 6 bands, 727 irreducible k-points): 24 s on 4 vCPUs (Intel Xeon).", "Together these used 74 vCPU-minutes."]}}